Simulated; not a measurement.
{"formula": "Cu2Cr3TaS8", "space_group": "Pmna", "property": "electric field gradients and quadrupole couplings", "method": {"name": "r²SCAN", "program": "dft", "known_error": "In our tests on 74 crystals, none a known magnet or with a U, 83 quadrupole couplings lay typically 10% from the measured ones, but small ones can be far off, and in four salts with nearly degenerate d orbitals Fe's Mössbauer splittings were mostly 1.6 to 3 times too large."}, "notes": ["The gradients are for atoms at rest. Vzz is the tensor's principal value of largest size. A coupling is the size of eQVzz/h, for the isotope's tabulated quadrupole moment Q (Stone, IAEA, INDC(NDS)-0833, 2021). A site's number counts its element's sites in the structure's order.", "Spin–orbit coupling is left out, which can move the gradients at and beside Ta. In our tests it moved some heavy elements' by next to nothing, and Bi's in Bi₂Se₃ by over half.", "The gradients are those of the magnetic state, whose order, uneven filling of the orbitals or slight distortion can give a site a gradient or an asymmetry that the structure's symmetry forbids. Where it makes a site's atoms differ, the largest is given. An NQR line leaves out the hyperfine field of that order, which would split it.", "The remaining notes are on the crystal's structure and ground state.", "r²SCAN can choose the wrong magnetic order, or give one to a crystal that really has none."], "caution": "Some of these results are doubtful; see the notes after them.", "structure": {"cell": {"a": 7.086, "b": 6.976, "c": 9.936}, "sites": [["Cu", "4h", 0, 0.2346, 0.3735], ["Cr", "2a", 0, 0, 0], ["Cr", "4g", 0.25, 0.7451, 0.25], ["Ta", "2d", 0, 0.5, 0], ["S", "4h", 0, 0.025, 0.7594], ["S", "4h", 0, 0.4948, 0.7541], ["S", "8i", 0.2401, 0.2469, 0.9936]], "relaxed_in": "r²SCAN", "starting_structure": "a calculated one from the Materials Project"}, "values": {"sites": {"Cu": {"Vzz_1e21_V_per_m2": -1.85, "asymmetry": 0.19, "Vzz_axis": "towards a neighbouring S", "isotope": "63Cu", "quadrupole_coupling_size_MHz": 9.84, "highest_NQR_line_MHz": 4.95}, "Cr1": {"Vzz_1e21_V_per_m2": 2.24, "asymmetry": 0.73, "isotope": "53Cr", "quadrupole_coupling_size_MHz": 8.11, "highest_NQR_line_MHz": 4.4}, "Cr2": {"Vzz_1e21_V_per_m2": 1.03, "asymmetry": 0.89, "isotope": "53Cr", "quadrupole_coupling_size_MHz": 3.72, "highest_NQR_line_MHz": 2.09}, "Ta": {"Vzz_1e21_V_per_m2": -2.92, "asymmetry": 0.87, "isotope": "181Ta", "quadrupole_coupling_size_MHz": 224, "highest_NQR_line_MHz": 44.1}, "S1": {"Vzz_1e21_V_per_m2": -0.75, "asymmetry": 0.15, "isotope": "33S", "quadrupole_coupling_size_MHz": 1.27, "highest_NQR_line_MHz": 0.635}, "S2": {"Vzz_1e21_V_per_m2": -2.6, "asymmetry": 0.44, "isotope": "33S", "quadrupole_coupling_size_MHz": 4.36, "highest_NQR_line_MHz": 2.25}, "S3": {"Vzz_1e21_V_per_m2": -2.75, "asymmetry": 0.11, "isotope": "33S", "quadrupole_coupling_size_MHz": 4.61, "highest_NQR_line_MHz": 2.31}}}, "ground_state": {"method": "r²SCAN", "program": "dft", "energy_above_hull_meV_per_atom": 0, "magnetic_order": "antiferromagnetic"}, "notes_on_the_results": {"notes": ["By Löwdin's projections, Cu's d orbitals hold 9.73 electrons, and dxy + dx²−y² − (dxz + dyz)/2 − dz² is 0.00, with z along the axis of Vzz. These counts move charge from anions to cations, so they compare only between sites with like neighbours, and to about 0.03 electron. A positive imbalance makes Vzz more positive, but uneven p orbitals, which aren't counted, often outweigh it.", "Where the asymmetry is near 1, Vzz's sign and axis say little.", "The remaining notes are on the crystal's structure and ground state.", "The crystal's relaxation began in space group P222_1 with 28 atoms in the primitive cell, and ended within 0.03 Å of the higher symmetry of space group Pmna.", "The ground state's band edges weren't searched for again with spin–orbit coupling, so its gap with that may be too wide.", "Calculated moments can open a gap as narrow as this crystal's in one that is really a metal, as r²SCAN's do in TaSe₂, though a real gap may also be wider."]}, "run_times": {"this_property": ["r²SCAN single point with electric field gradients (56 atoms, 96 k-points, spin-polarised): 5.1 min on 16 vCPUs (AMD EPYC).", "r²SCAN single point (56 atoms, 96 k-points, spin-polarised): 7.3 min on 16 vCPUs (AMD EPYC).", "Together these used 3.3 vCPU-hours."]}}